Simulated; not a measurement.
{"formula": "Cu2MgO4", "space_group": "I4_1/a", "property": "point defect", "of": {"defect": "Li on Mg's site"}, "method": {"name": "HSE06 supercell at one k-point, with the atoms held where r²SCAN left them after a search in PBEsol, and corrected for its size", "program": "VASP 6.6.1, with our DFT code for the band gap and the permittivities, our DFT code for the search for higher spins, and pydefect 0.10.1 for the correction", "known_error": "Only two deep acceptors' levels were checked, which were 0.06 and 0.13 eV deeper than measured."}, "notes": ["Charges from +3 to −1 were calculated, in a supercell of 84 atoms whose images lie 9.7 Å apart. There, at one mean-value k-point, away from Γ, VASP relaxed 16 defect structures with PBEsol, and then, with r²SCAN, the best at each charge that the defect held. A relaxation stops, often at its first step in the second functional, once it is predicted to gain under 4 meV more in the first or 8 meV in the second, and that gain is counted. One that runs out of steps may have up to 50 meV left. The size correction (after Kumagai and Oba) uses a static permittivity of 11 to 24 by axis.", "This Li has no valence electron left to give once the defect's charge is −1, so at +1 the further holes are on the host's atoms. Only the nearest neighbours are listed, so longer bonds may be left out.", "The remaining notes are on the crystal's structure and ground state.", "In our tests on oxides and fluorides of Cu or Ag that is beyond divalent, the gap in r²SCAN was typically 45 to 65% narrower than HSE06's, which may itself be too wide."], "caution": "Some of these results are doubtful; see the notes after them.", "values": {"host_band_gap_eV": 2.12, "stable_charges": [1, -1], "further_charges_may_be_stable": true, "transition_levels": [{"charges": "+1/-1", "above_valence_band_eV": 0.69, "below_conduction_band_eV": 1.43}]}, "structure": {"origin_choice": 2, "cell": {"a": 5.368, "c": 9.313}, "sites": [["Cu", "8c", 0, 0, 0], ["Mg", "4b", 0, 0.25, 0.625], ["O", "16f", 0.1569, 0.0468, 0.8272]], "relaxed_in": "r²SCAN", "starting_structure": "a calculated one from the Materials Project"}, "ground_state": {"method": "r²SCAN", "program": "our DFT code", "energy_above_hull_meV_per_atom": 12, "magnetic_order": "none"}, "notes_on_the_results": {"notes": ["VASP then ran HSE06 on four of the defect's structures and on the perfect cell, with the atoms held. Those are the states that were stable in r²SCAN or might become so, and the hybrid hasn't tested any other charge. The valence-band top is the perfect cell's highest level, moved by r²SCAN's step from its k-point to the true top, and the gap of 2.1 eV is HSE06's by our DFT code.", "As the Fermi level rises through the gap, the defect's charge goes from +1 to −1. (+1/−1) lies 0.69 eV above the valence-band top and 1.43 eV below the conduction-band bottom. It takes more than one electron at once, but there the charge 0 lies 0.03 eV higher, so near that a negative U isn't shown.", "Counting from the valence-band top, the study from r²SCAN's energies, in the same gap, has (+1/−1) at 0.77 eV. That study's figures are by VASP.", "At a charge of −1, it has 8 O at 2.25 to 2.38 Å, where Mg had 8 O at 2.19 to 2.33 Å. At a charge of +1, it has 6 O at 1.98 to 2.32 Å, where Mg had 8 O at 2.19 to 2.33 Å (of which 2 O are now 2.49 to 2.71 Å away), and lies 0.4 Å off the site, and one O atom has moved 0.8 Å off its site, and two O have formed a bond of 1.50 Å.", "Where a closed shell's last filled and first empty orbitals lay close in energy and were at least partly localised, our DFT code relaxed it in r²SCAN both without spin and as a triplet. For the charge of +1, where they lay 0.57 eV apart, the triplet lies 1.48 eV higher than the closed shell once the spread carriers have moved with the band edges (0.55 eV higher before). Our DFT code then ran HSE06 on both spins, each held at its own structure in r²SCAN. In HSE06 the triplet at +1 is 0.71 eV higher than the closed shell. At the closed shell's structure instead, the triplet lies 1.10 eV higher than the closed shell. No state with opposed spins and no net moment was sought.", "At a charge of +1, HSE06 leaves a force of 1.6 eV/Å, net of any in the perfect cell, on an atom, so that state might gain up to some tenths of an eV by relaxing.", "The remaining notes are on the crystal's structure and ground state.", "The crystal's relaxation moved far from the starting structure."]}, "run_times": {"this_property": ["Our DFT code, r²SCAN single point (14 atoms, 75 k-points): 6 s on 4 vCPUs (AMD EPYC).", "Our DFT code, HSE06 single point with band energies (14 atoms, 5×5×5 k-mesh, bands at 1 k-point): 52 s on 16 vCPUs (AMD EPYC).", "Our DFT code, r²SCAN single point with band energies (14 atoms, 128 k-points, bands at 4 k-points): 9 s on 4 vCPUs (AMD EPYC).", "Our DFT code, r²SCAN DFPT Γ-point phonons, permittivity and Born charges with their ground state (14 atoms, 6×6×6 k-mesh, further k-points of its own for the field's response): 41 s on 16 vCPUs (AMD EPYC).", "pydefect, finite-size charge corrections, 29 runs: 2 to 4 s each on 4 vCPUs (AMD EPYC), summing to 87 s.", "Our DFT code, r²SCAN relaxation of a supercell's atoms, to compare its spins, 2 runs (84 atoms, 1 k-point): 75 s (3 steps) and 6.8 min (spin-polarised, 5 steps) on 4 vCPUs (Intel Xeon).", "Our DFT code, HSE06 single point of a supercell, to compare its spins, 3 runs (84 atoms, 1 k-point): from 98 s to 8.7 min (spin-polarised) on 4 vCPUs (Intel Xeon), summing to 16 min.", "Its runs, timed or not, include those on the perfect crystal, and the semilocal search for the defect's structures."]}}